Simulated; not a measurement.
{"title": "On fluorinated bixbyite In₂O₃(111), with 3.4 F per nm², one In atom takes 1 PEt₃", "sort": "ligand addition", "process": "A model of a step in thermal atomic layer etching. Materials and reagents are varied systematically, so this pair needn't be a known or workable etch.", "surface": "fluorinated bixbyite In₂O₃(111), with 3.4 F per nm². The reacting atom is one of the top In atoms, chosen for its bonds to F. It starts with 3 O and 3 F as neighbours, of which no F is terminal.", "notation": "Each energy is that of its equation's right side less the left, so it's negative where energy is released. What isn't in square brackets is a gas. PEt₃ is triethylphosphine.", "series": [{"series": "On fluorides and fluorinated surfaces, a metal atom takes 1 PEt₃", "what_changes": "the surface", "here": "fluorinated bixbyite In₂O₃(111), with 3.4 F per nm²"}, {"series": "On fluorinated bixbyite In₂O₃(111), with 3.4 F per nm², one In atom takes 1 of a neutral base", "what_changes": "the ligand", "here": "PEt₃"}, {"series": "On fluorinated bixbyite In₂O₃(111), with 3.4 F per nm², one In atom takes one PEt₃ after another", "what_changes": "their number", "here": 1}], "method": {"slab": "The slab was cut from the bulk crystal, with 3 trilayers, of which the lowest is held. Some of the top layer's O were each exchanged for two F, at places that were sought with the learned potential PET-MAD and ranked in r²SCAN+rVV10. Its back has the same ending, which is held too. For this record DFT relaxed all but the 43 held atoms of the slab's 126 (In₄₈O₆₆F₁₂), in a periodic cell of 14.32 by 14.32 Å at 120° (1.78 nm²) that is 27.5 Å high.", "dft": "Plane-wave PAW DFT in our DFT code, with a cutoff of 570 eV (around which the plane waves fade out), a 2×2 mesh of k-points shifted from Γ by 0.5 and 0.5 of a step, Gaussian smearing of 0.02 eV and a dipole correction. Each gas is one molecule in a box, at the same cutoff. Structures were converged on r²SCAN+rVV10's own forces, to 0.03 eV/Å unless a doubt says otherwise, by our optimiser, in which a learned potential only chooses the next point. Each energy is then a single point with a search for lower electronic states, magnetic ones included. The values in HSE06-D3(BJ), rev-vdW-DF2, RPBE and ωB97M-V are such single points on r²SCAN+rVV10's structures, and not those methods' own minima or saddles. RPBE has no dispersion term, so can put a state that dispersion binds, as it does a large adsorbed molecule, far too high.", "search": "Each changed surface was searched with the potential PET-MAD-S 1.6, learned from r²SCAN without spin, with D3(BJ) added, in 144 to 576 relaxations from random starts, short hot dynamics, ligands placed anew and hops of anions. Only forms in which every ligand is whole and bonded to the reacting atom, and no other metal atom has moved by over 1.6 Å, were counted. Those counts include a deeper search, from new starts and with more moves of anions, for the surface without its In atom and 3 F. The vacancy was also searched without the limit on moves, which gained 0.1 eV at most. Molecules' shapes and spins were searched with the learned potential OrbMol-v2. DFT relaxed the lowest one or few of each, and its own lowest is given. A lower form may exist."}, "known_errors": ["This sort of step hasn't been checked against measurements on surfaces.", "A search with twice the effort and another seed led DFT to a form of one of the changed surfaces over 0.1 eV lower in 11 of 46 repeated cases (by up to 1.33 eV). Those repeats were made without any deeper search. On halides, slabs with 1.5 to 2.1 times the atoms changed 12 cases' energies by 0.076 eV on average (2.1% of their mean size), and by at most 0.22. VASP, on the same structures and where it found the same total moments, changed 26 cases' energies by 0.035 eV on average (1.3% of their mean size), and by at most 0.18. A finer k-mesh changed 24 cases' energies by 0.007 eV on average (0.2% of their mean size), and by at most 0.08.", "With two or more ligands on the atom, one search alone can miss a far lower form. ", "Molecules and crystals passed our check of the changes between like cases, against measured or tabulated enthalpies, which include the vibrations that these energies lack. r²SCAN+rVV10's mean errors, with their shares of the enthalpies' mean size, were 0.17 eV (5%) for 19 sublimations of halides, 0.10 eV (9%) for 13 gaseous dimers and adducts, 0.31 eV (33%) for 9 gas reactions that each exchange two to four F for Cl (half of it from InF₃ alone) and 0.33 eV (35%) for 4 reactions that form gaseous acetylacetonates. In the first two groups its values mostly lie above the enthalpies. On r²SCAN+rVV10's structures the four shares were 4, 8, 50 and 52% in HSE06-D3(BJ); 11, 10, 39 and 46% in rev-vdW-DF2; 43, 42, 41 and 53% in RPBE; 4, 5, 35 and 24% in ωB97M-V.", "Energies are electronic ones, extrapolated to no smearing, with no zero-point, thermal or entropy terms and no spin–orbit coupling. They hold for this slab and coverage, and the slab's size wasn't varied for this case.", "These are differences between minima. No barrier was calculated, nor any decomposition of the ligands, and each gas is the one written molecule, though some would condense or form larger ones."], "values": [{"quantity": "energy to take up the last ligand", "definition": "[the starting surface] + PEt₃ → [the surface with 1 PEt₃ on its In atom]", "eV": {"r²SCAN+rVV10": -1.34, "HSE06-D3(BJ)": -1.41, "rev-vdW-DF2": -1.12, "RPBE": 0.2, "ωB97M-V": -1.31}, "agreement": "The 4 methods with dispersion agree on the sign, and span 0.29 eV, or 22% of r²SCAN+rVV10's value. RPBE, without dispersion, has the opposite sign to r²SCAN+rVV10."}, {"quantity": "energy for the atom to leave with its ligands", "definition": "[the surface with 1 PEt₃ on its In atom] → [the surface without its In atom and 3 F] + InF₃(PEt₃)", "eV": {"r²SCAN+rVV10": 6.05, "HSE06-D3(BJ)": 5.66, "rev-vdW-DF2": 4.92, "RPBE": 2.28, "ωB97M-V": 6.15}, "agreement": "The 4 methods with dispersion agree on the sign, and span 1.23 eV, or 20% of r²SCAN+rVV10's value. RPBE, without dispersion, has the same sign as r²SCAN+rVV10."}, {"quantity": "energy for the atom to leave as its plain halide", "definition": "[the starting surface] → [the surface without its In atom and 3 F] + InF₃", "eV": {"r²SCAN+rVV10": 6.65, "HSE06-D3(BJ)": 6.17, "rev-vdW-DF2": 5.54, "RPBE": 3.88, "ωB97M-V": 6.68}, "agreement": "The 4 methods with dispersion agree on the sign, and span 1.14 eV, or 17% of r²SCAN+rVV10's value. RPBE, without dispersion, has the same sign as r²SCAN+rVV10."}, {"quantity": "energy of the whole removal from this site", "definition": "[the starting surface] + PEt₃ → [the surface without its In atom and 3 F] + InF₃(PEt₃)", "eV": {"r²SCAN+rVV10": 4.7, "HSE06-D3(BJ)": 4.25, "rev-vdW-DF2": 3.8, "RPBE": 2.49, "ωB97M-V": 4.85}, "agreement": "The 4 methods with dispersion agree on the sign, and span 1.05 eV, or 22% of r²SCAN+rVV10's value. RPBE, without dispersion, has the same sign as r²SCAN+rVV10."}], "notes": ["In the search for the surface with 1 PEt₃ on its In atom, the learned potential met a form 0.32 eV below its own lowest, in which a ligand was no longer bonded to the reacting atom, and which DFT didn't calculate. That form was passed over, so the state may be metastable."], "states": {"about": "All of these are r²SCAN+rVV10's, unless a key names another method. An atom's number is its place in the cell, and a bonded neighbour is any atom within about 1.3 times the sum of the covalent radii. A slab's gap and edges are those of the whole thin slab at its k-points, surface states and underside included, so they aren't the material's own. Those points omit Γ, so they can overstate even the slab's gap, and serve only to compare states. Where a molecule has no bound empty level, its LUMO is a state of its box. The dipole is the whole cell's, and is positive where its positive end is on top. Numbers differ from state to state. Positions are those of the reacting atom, its ligands and their bonded neighbours, or of the atoms around a vacancy, with the vacuum along +z.", "each": [{"state": "the starting surface", "formula": "In₄₈O₆₆F₁₂", "bonded_neighbours_Å": {"In102": "O85 2.11, O86 2.11, O84 2.11, F122 2.22, F123 2.22, F121 2.22"}, "bonds_that_tie_it_to_the_surface_Å": {"In102": [2.11, 2.11, 2.11, 2.22, 2.22, 2.22]}, "bader_charges_e": {"In102": 2.03}, "gap_eV": {"r²SCAN+rVV10": 1.99, "HSE06-D3(BJ)": 2.96}, "band_edges_from_the_vacuum_eV": {"r²SCAN+rVV10": {"highest_filled": -7.25, "lowest_empty": -5.26}, "HSE06-D3(BJ)": {"highest_filled": -7.94, "lowest_empty": -4.98}}, "dipole_e_Å": 0.04, "positions_Å": "O84 15.99 0.97 12.30; O85 14.33 -1.93 12.30; O86 12.65 0.96 12.30; In102 14.32 0.00 13.16; F121 14.38 1.89 14.32; F122 12.66 -0.89 14.32; F123 15.92 -0.99 14.32"}, {"state": "the surface with 1 PEt₃ on its In atom", "formula": "In₄₈PC₆H₁₅O₆₆F₁₂", "other_starts_relaxed_by_dft_lie_higher_by_eV": [0.01, 0.1], "bonded_neighbours_Å": {"In102": "O84 2.14, O86 2.14, O85 2.14, F122 2.45, F121 2.47, F123 2.53, P127 2.64"}, "bonds_that_tie_it_to_the_surface_Å": {"In102": [2.14, 2.14, 2.14, 2.45, 2.47, 2.53]}, "ligands'_bonds_to_metal_atoms_Å": ["PEt₃: P127–In102 2.64"], "rise_from_its_starting_place_Å": 0.29, "bader_charges_e": {"In102": 1.81, "P127": 1.66, "sum over the ligands": 0.39}, "gap_eV": {"r²SCAN+rVV10": 2.03, "HSE06-D3(BJ)": 2.99}, "band_edges_from_the_vacuum_eV": {"r²SCAN+rVV10": {"highest_filled": -6.25, "lowest_empty": -4.21}, "HSE06-D3(BJ)": {"highest_filled": -6.95, "lowest_empty": -3.96}}, "dipole_e_Å": 1.04, "positions_Å": "O84 15.93 0.94 12.41; O85 14.34 -1.86 12.41; O86 12.70 0.93 12.41; In102 14.32 0.01 13.46; F121 14.32 2.29 14.40; F122 12.34 -1.13 14.37; F123 16.33 -1.19 14.40; P127 14.39 -0.07 16.10; C128 14.29 -1.81 16.67; C129 13.98 -2.01 18.15; C130 15.92 0.51 16.93; C131 16.25 2.00 16.87; C132 13.11 0.85 17.02; C133 11.65 0.45 16.82; H134 13.55 -2.33 16.06; H135 15.26 -2.26 16.42; H136 14.71 -1.53 18.80; H137 12.99 -1.64 18.42; H138 13.99 -3.08 18.38; H139 15.79 0.20 17.98; H140 16.74 -0.09 16.53; H141 16.99 2.24 17.63; H142 15.38 2.63 17.03; H143 16.71 2.25 15.91; H144 13.40 0.74 18.07; H145 13.25 1.91 16.77; H146 11.50 -0.63 16.77; H147 11.05 0.83 17.65; H148 11.24 0.91 15.92"}, {"state": "PEt₃", "formula": "PC₆H₁₅", "other_starts_relaxed_by_dft_lie_higher_by_eV": [0.1], "bader_charges_e": {"P1": 1.51}}, {"state": "the surface without its In atom and 3 F", "formula": "In₄₇O₆₆F₉", "other_starts_relaxed_by_dft_lie_higher_by_eV": [0.38, 0.4, 0.47], "bonded_neighbours_Å": {"O86": "In110 2.06, In61 2.08, In100 2.13", "O85": "In109 2.06, In59 2.08, In101 2.13", "O84": "In108 2.06, In60 2.08, In99 2.13", "F120": "In110 2.12, In101 2.21", "F121": "In109 2.12, In99 2.21", "In110": "O86 2.06, O92 2.15, O89 2.15, O117 2.16, F120 2.12", "In109": "O85 2.06, O91 2.15, O88 2.15, O119 2.16, F121 2.12", "In108": "O84 2.06, O90 2.15, O87 2.15, O118 2.16, F122 2.12"}, "gap_eV": {"r²SCAN+rVV10": 1.71, "HSE06-D3(BJ)": 2.71}, "dipole_e_Å": 0.43, "positions_Å": "O84 16.06 0.93 12.23; O85 14.26 -1.97 12.23; O86 12.65 1.04 12.23; In108 16.14 2.71 13.27; In109 15.75 -2.93 13.27; In110 11.07 0.22 13.27; F120 12.13 -1.15 14.48; F121 16.41 -1.32 14.48"}, {"state": "InF₃(PEt₃)", "formula": "InPC₆H₁₅F₃", "other_starts_relaxed_by_dft_lie_higher_by_eV": [0.1], "bonded_neighbours_Å": {"In1": "F3 1.97, F4 1.97, F2 1.97, P5 2.58"}, "bader_charges_e": {"In1": 1.87, "F2": -0.75, "F3": -0.75, "F4": -0.75, "P5": 1.65}, "homo_lumo_gap_eV": {"r²SCAN+rVV10": 5.69, "HSE06-D3(BJ)": 6.62}, "positions_Å": "In1 7.08 10.22 10.21; F2 6.30 8.48 9.73; F3 6.50 11.71 9.06; F4 7.06 10.63 12.13; P5 9.58 9.88 9.68; C6 10.02 8.11 9.74; C7 9.29 7.26 8.70; C8 10.68 10.72 10.86; C9 10.45 10.27 12.31; C10 10.03 10.50 8.02; C11 8.88 10.43 7.01; H12 11.11 8.03 9.64; H13 9.77 7.77 10.75; H14 9.53 6.21 8.85; H15 9.59 7.53 7.69; H16 8.21 7.37 8.80; H17 10.47 11.79 10.76; H18 11.71 10.55 10.55; H19 9.41 10.40 12.60; H20 11.08 10.85 12.98; H21 10.71 9.22 12.44; H22 10.91 9.94 7.68; H23 10.35 11.54 8.16; H24 8.51 9.42 6.88; H25 9.22 10.80 6.04; H26 8.04 11.06 7.33"}, {"state": "InF₃", "formula": "InF₃", "bonded_neighbours_Å": {"In1": "F4 1.92, F3 1.92, F2 1.92"}, "bader_charges_e": {"In1": 2.05, "F4": -0.68}}]}, "run_times": ["r²SCAN+rVV10 relaxation in our DFT code, with the learned potential PET-MAD choosing the steps, 12 runs (122 to 148 atoms): 87 to 516 s each on 16 vCPUs (AMD EPYC, Intel Xeon).", "r²SCAN+rVV10 single point in our DFT code, with a search for lower electronic states, 12 runs (122 to 148 atoms): 194 to 649 s each on 16 vCPUs (AMD EPYC, Intel Xeon 6975P-C, Intel Xeon Platinum 8488C).", "search for low forms with the learned potential PET-MAD and D3(BJ), 5 runs (122 to 148 atoms): 1,624 to 3,901 s each on 16 vCPUs (AMD EPYC, Intel Xeon).", "search for low forms with the learned potential PET-MAD and D3(BJ) (126 atoms): 1,986 s on 32 vCPUs (AMD EPYC).", "rev-vdW-DF2 single point in our DFT code, with a search for lower electronic states, 4 runs (122 to 148 atoms): 163 to 303 s each on 16 vCPUs (AMD EPYC, Intel Xeon 6975P-C).", "RPBE single point in our DFT code, with a search for lower electronic states, 4 runs (122 to 148 atoms): 143 to 306 s each on 16 vCPUs (AMD EPYC, Intel Xeon 6975P-C).", "HSE06-D3(BJ) single point in our DFT code, with a search for lower electronic states, 2 runs (122 to 126 atoms): 30 to 31 s each on one H200.", "ωB97M-V single point in our DFT code, with a search for lower electronic states, 2 runs (122 to 126 atoms): 99 to 112 s each on one H200.", "HSE06-D3(BJ) single point in our DFT code, with a search for lower electronic states, 2 runs (122 to 148 atoms): 34 to 43 s each on one H100.", "ωB97M-V single point in our DFT code, with a search for lower electronic states, 2 runs (122 to 148 atoms): 114 to 126 s each on one H100.", "search for a molecule's low forms with the learned potential OrbMol-v2, 3 runs (4 to 26 atoms): 20 to 78 s each on 8 vCPUs (AMD EPYC, Intel Xeon).", "r²SCAN+rVV10 relaxation of a molecule in our DFT code, with the learned potential OrbMol-v2 choosing the steps, 5 runs (4 to 26 atoms): 20 to 104 s each on 16 vCPUs (AMD EPYC, Intel Xeon).", "r²SCAN+rVV10 single point of a molecule in our DFT code, with a search for lower electronic states, 3 runs (4 to 22 atoms): 34 to 63 s each on 8 vCPUs (AMD EPYC).", "rev-vdW-DF2 single point of a molecule in our DFT code, with a search for lower electronic states, 2 runs (4 to 22 atoms): 21 to 40 s each on 8 vCPUs (AMD EPYC).", "RPBE single point of a molecule in our DFT code, with a search for lower electronic states, 2 runs (4 to 22 atoms): 11 to 18 s each on 8 vCPUs (AMD EPYC).", "HSE06-D3(BJ) single point of a molecule in our DFT code, with a search for lower electronic states (22 atoms): 15 s on one H200.", "ωB97M-V single point of a molecule in our DFT code, with a search for lower electronic states (22 atoms): 21 s on one H200.", "r²SCAN+rVV10 single point of a molecule in our DFT code, with a search for lower electronic states, 2 runs (26 atoms): 89 to 133 s each on 16 vCPUs (Intel Xeon).", "rev-vdW-DF2 single point of a molecule in our DFT code, with a search for lower electronic states (26 atoms): 33 s on 16 vCPUs (AMD EPYC).", "RPBE single point of a molecule in our DFT code, with a search for lower electronic states (26 atoms): 39 s on 16 vCPUs (Intel Xeon).", "HSE06-D3(BJ) single point of a molecule in our DFT code, with a search for lower electronic states (26 atoms): 13 s on one H100.", "ωB97M-V single point of a molecule in our DFT code, with a search for lower electronic states (26 atoms): 22 s on one H100.", "HSE06-D3(BJ) single point of a molecule in our DFT code, with a search for lower electronic states (4 atoms): 23 s on 8 vCPUs (AMD EPYC).", "ωB97M-V single point of a molecule in our DFT code, with a search for lower electronic states (4 atoms): 58 s on 8 vCPUs (AMD EPYC)."]}